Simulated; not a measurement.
{"formula": "FePd8Au2", "space_group": "C2/m", "property": "band gap", "method": {"name": "HSE06, without phonons or spin–orbit coupling", "program": "dft", "known_error": "In our tests HSE06 closed several narrow gaps, of up to 0.3 eV, and an optical one of 0.75 eV. A zero can also be false where the real crystal has a lower symmetry."}, "notes": ["The remaining notes are on the crystal's structure and ground state.", "r²SCAN puts the magnetic metals Cr, Fe and Co too low in energy beside many of their compounds, so one that has been made can seem unstable, most of all where that element is among its competing phases.", "r²SCAN can give a metal moments that are too large, or that the real one lacks, and can choose the wrong order."], "structure": {"cell": {"a": 14.146, "b": 3.944, "c": 6.223, "beta": 105.5}, "sites": [["Fe", "2a", 0, 0, 0], ["Pd", "4i", 0.0872, 0, 0.4409], ["Pd", "4i", 0.1768, 0, 0.9087], ["Pd", "4i", 0.3689, 0, 0.8295], ["Pd", "4i", 0.4568, 0, 0.27], ["Au", "4i", 0.2747, 0, 0.3612]], "relaxed_in": "r²SCAN", "starting_structure": "a calculated one from the Alexandria database"}, "values": {"band_gap_eV": 0.0}, "ground_state": {"method": "r²SCAN", "program": "dft", "energy_above_hull_meV_per_atom": 6, "band_gap_eV": 0.0, "band_gap_with_spin_orbit_eV": 0.0, "magnetic_order": "ferromagnetic"}, "notes_on_the_results": {"notes": ["Neither spin has a gap at the Fermi level in HSE06."]}, "run_times": {"this_property": ["HSE06 single point with band energies (11 atoms, 135 k-points, bands at 15 k-points, spin-polarised): 2.0 min on 16 vCPUs (AMD EPYC).", "HSE06 single point (11 atoms, 135 k-points, spin-polarised): 85 s on 16 vCPUs (AMD EPYC).", "Together these used 55 vCPU-minutes."]}}